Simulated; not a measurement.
{"formula": "In4Sn3O12", "space_group": "P-1", "property": "effective masses", "method": {"name": "r²SCAN without spin–orbit coupling or phonons, as the bare bands' conductivity masses, averaged over each edge's carriers at 300 K", "program": "The DFT code and BoltzTraP2 26.3.1", "known_error": "We have no test on bands as narrow as its holes', whose masses depend strongly on the functional, and whose real carriers often hop as small polarons, while in our tests the electrons' masses of 12 semiconductors were 8% off HSE06's."}, "notes": ["A carrier's mass is the harmonic mean over directions.", "The distance to the next band is the least at one k-point, among the states within 0.1 eV of the edge.", "Coordinates of k are in the reciprocal axes of the conventional cell.", "The remaining notes are on the crystal's structure and ground state.", "The gap of an oxide of Zn, Cd, In or tetravalent Sn in r²SCAN is often half the real one."], "caution": "Some of these results are doubtful; see the notes after them.", "values": {"electron_mass_mₑ": 0.2, "electron_masses_by_direction_mₑ": {"at 9° from [1−10]": 0.21, "across that direction": 0.2}, "electron_density_of_states_mass_mₑ": 0.2, "effective_density_of_conduction_states_at_300_K_per_cm3": 2.2e+18, "conduction_bottom_at": "Γ", "distance_to_the_next_conduction_band_eV": 2.08, "hole_mass_mₑ": 9.7, "hole_masses_by_direction_mₑ": {"at 8° from the normal to the bc plane": 6.2, "at 4° from c": 10, "at 12° from b": 21}, "hole_density_of_states_mass_mₑ": 11, "effective_density_of_valence_states_at_300_K_per_cm3": 8.9e+20, "valence_top_at": "near k = (−0.41, 0.33, 0.37)", "distance_to_the_next_valence_band_eV": 0.01}, "structure": {"cell": {"a": 6.175, "b": 6.278, "c": 12.513, "alpha": 99.46, "beta": 99.6, "gamma": 99.27}, "sites": [["In", "2i", 0.105, 0.1345, 0.4068], ["In", "2i", 0.185, 0.3931, 0.6838], ["In", "2i", 0.2025, 0.396, 0.1857], ["In", "2i", 0.3623, 0.6845, 0.9484], ["Sn", "2i", 0.1017, 0.1415, 0.9087], ["Sn", "2i", 0.3588, 0.6758, 0.4486], ["Sn", "2i", 0.4942, 0.9945, 0.7473], ["O", "2i", 0.0745, 0.4132, 0.8415], ["O", "2i", 0.0869, 0.8368, 0.9626], ["O", "2i", 0.0904, 0.8188, 0.4601], ["O", "2i", 0.0952, 0.4228, 0.3424], ["O", "2i", 0.1818, 0.0452, 0.1999], ["O", "2i", 0.1816, 0.0555, 0.7039], ["O", "2i", 0.311, 0.4089, 0.0374], ["O", "2i", 0.3298, 0.4268, 0.5434], ["O", "2i", 0.4075, 0.7004, 0.2895], ["O", "2i", 0.4161, 0.6826, 0.7795], ["O", "2i", 0.4309, 0.1012, 0.9031], ["O", "2i", 0.4545, 0.1117, 0.4111]], "relaxed_in": "r²SCAN", "starting_structure": "a calculated one from the Materials Project"}, "ground_state": {"method": "r²SCAN", "program": "dft", "energy_above_hull_meV_per_atom": 39, "magnetic_order": "none"}, "notes_on_the_results": {"notes": ["A check of the slopes at some points suggests that the interpolation makes the holes about 8% too heavy."]}, "run_times": {"this_property": ["r²SCAN single point with band energies, 6 runs (38 atoms, 24 k-points): from 11 s (bands at 1 k-point) to 93 s (bands at 320 k-points) on 16 vCPUs (AMD EPYC), summing to 5.1 min.", "BoltzTraP2, band interpolation and Boltzmann transport (38 atoms, 14 bands, 449 irreducible k-points): 8 s on 4 vCPUs (AMD EPYC).", "Together these used 82 vCPU-minutes."]}}